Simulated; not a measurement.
{"title": "The residual resistivity of amorphous Ir65N35", "composition, at.%": {"Ir": 65.0, "N": 35.0}, "series": ["The residual resistivity of amorphous Ir–N"], "method": "The Kubo–Greenwood formula, summed by our own script on the levels and velocities of plane-wave PAW DFT in VASP 6.6.1, in r²SCAN, PBEsol and LDA, all on structures that PBEsol relaxed at 520 eV on 2×2×2 k-points. Each method has one self-consistent run on each cell, on 8 other inequivalent k-points, at 400 eV, with a Gaussian smearing of 0.1 eV and the PBE PAW datasets N and Ir. The runs have no spin, and no moments were tried. A periodic cell conducts perfectly by itself, so each one's conductivity, as a mean over directions, was summed with an added scattering rate η of 0.1 to 0.5 eV (a Lorentzian's half width), and fitted to 1/(ρ + aη) + cη. The result is the cells' mean ρ, and the extrapolation is our own. The atoms are at rest, so it leaves out phonons, as well as grain boundaries, surfaces, spin–orbit coupling and localisation beyond the cell.", "structures found by": "Three glasses of 140 atoms in a cube were quenched on the learned potential PET-MAD-XS, which has no spin, with every mass set to 40 u. Each random packing was held at 4200 K for 4 ps, cooled to 1260 K at a fixed volume, in 20 ps, and then further at zero pressure. The learned potential PET-MAD relaxed its atoms, and PBEsol then relaxed those and its volume. That is a far faster quench than any real one, and a deposited film may be less dense, differently ordered, partly crystalline or of several phases.", "our tests": "We haven't tested the size of the glass's cell, or the speed of its quench.", "lab check": "This method missed its lab check on glasses. r²SCAN (or PBEsol, for one with moments) was off by a factor of 1.5 on average, where our limit for passing is 1.35, against the measured resistivities of 14 amorphous alloys of transition metals with Si, Al or N. It was too low for 12 of them, and sevenfold too low for the richest in Si. It also put two of Ti with Si in the wrong order, among three pairs that differ only in composition. All were of two elements, only one had N, and none had Cu, Ru, Rh, Ir, B, C, O or two transition metals.", "doubts": ["Some of these results are doubtful; see the notes after them."], "results": {"r²SCAN": {"the residual resistivity, in µΩ·cm": 164, "the same from each cell alone, µΩ·cm": [159, 174, 161], "the same from η of 0.2 to 0.6 eV, µΩ·cm": 163, "states at the Fermi level, per eV and atom": 0.67}, "PBEsol": {"the residual resistivity, in µΩ·cm": 161, "the same from each cell alone, µΩ·cm": [156, 168, 158], "the same from η of 0.2 to 0.6 eV, µΩ·cm": 159, "states at the Fermi level, per eV and atom": 0.72}, "LDA": {"the residual resistivity, in µΩ·cm": 160, "the same from each cell alone, µΩ·cm": [155, 167, 157], "the same from η of 0.2 to 0.6 eV, µΩ·cm": 158, "states at the Fermi level, per eV and atom": 0.72}}, "the methods' range, as % of their mean": 2, "each element's rough share of the states at the Fermi level within the atoms' spheres, in r²SCAN, %": {"Ir": 94, "N": 6}, "the relaxed cells, in PBEsol": {"density, g/cm³": 14.8, "shortest and typical distance from an atom of the first element to the nearest of the second, Å": {"N–N": [1.11, 2.69], "N–Ir": [1.75, 1.91], "Ir–Ir": [2.45, 2.58]}}, "the first cell": {"vectors, Å": [[12.63, 0.0, 0.0], [0.0, 12.63, 0.0], [0.0, 0.0, 12.63]], "atoms, Å": [["N", 2.79, 11.45, 4.41], ["N", 2.23, 1.05, 3.0], ["N", 11.95, 6.92, 5.68], ["N", 11.52, 4.0, 6.14], ["N", 10.8, 3.27, 6.57], ["N", 7.06, 12.57, 3.29], ["N", 11.58, 0.75, 1.79], ["N", 10.42, 4.17, 1.89], ["N", 11.86, 2.47, 11.97], ["N", 6.53, 2.42, 2.11], ["N", 5.49, 12.27, 1.16], ["N", 12.27, 0.27, 2.53], ["N", 9.42, 3.71, 2.05], ["N", 3.04, 9.41, 0.47], ["N", 8.31, 4.09, 5.58], ["N", 0.87, 5.76, 1.02], ["N", 12.24, 4.1, 9.13], ["N", 9.7, 1.85, 4.06], ["N", 6.65, 9.69, 1.52], ["N", 8.46, 6.47, 2.56], ["N", 2.31, 0.57, 12.5], ["N", 1.82, 1.16, 6.56], ["N", 5.26, 5.11, 6.53], ["N", 12.44, 2.85, 3.92], ["N", 8.83, 0.82, 0.96], ["N", 10.33, 10.93, 5.7], ["N", 1.87, 7.84, 5.28], ["N", 12.21, 1.39, 9.26], ["N", 1.91, 7.15, 11.56], ["N", 11.7, 0.39, 6.41], ["N", 0.25, 3.18, 2.94], ["N", 0.46, 10.87, 9.13], ["N", 5.14, 6.8, 12.17], ["N", 11.68, 6.87, 2.76], ["N", 7.58, 2.37, 7.75], ["N", 10.3, 4.99, 11.74], ["N", 8.07, 5.31, 8.11], ["N", 4.58, 0.52, 6.71], ["N", 9.7, 2.66, 9.49], ["N", 12.55, 2.95, 0.08], ["N", 1.3, 11.04, 1.66], ["N", 1.96, 4.73, 5.96], ["N", 9.26, 10.72, 2.85], ["N", 7.27, 3.82, 12.27], ["N", 9.17, 1.31, 0.02], ["N", 11.29, 11.08, 12.02], ["N", 9.9, 0.75, 4.03], ["N", 8.05, 12.16, 6.67], ["N", 7.1, 1.08, 10.23], ["Ir", 3.13, 1.16, 8.09], ["Ir", 5.79, 6.85, 5.9], ["Ir", 4.36, 9.08, 6.4], ["Ir", 1.08, 0.24, 9.51], ["Ir", 8.12, 8.39, 6.77], ["Ir", 9.1, 9.83, 4.57], ["Ir", 0.67, 12.35, 6.0], ["Ir", 10.48, 4.42, 9.84], ["Ir", 11.98, 7.43, 7.53], ["Ir", 2.06, 5.11, 7.81], ["Ir", 2.8, 1.7, 1.32], ["Ir", 3.08, 4.68, 4.44], ["Ir", 8.4, 5.17, 11.6], ["Ir", 5.69, 8.0, 10.83], ["Ir", 11.02, 9.96, 2.53], ["Ir", 10.02, 12.53, 6.92], ["Ir", 3.58, 9.16, 8.93], ["Ir", 9.47, 6.71, 8.45], ["Ir", 7.73, 7.25, 4.16], ["Ir", 0.41, 7.17, 4.09], ["Ir", 9.3, 10.97, 8.94], ["Ir", 5.39, 1.52, 0.78], ["Ir", 8.36, 5.79, 6.2], ["Ir", 1.89, 10.97, 7.8], ["Ir", 5.04, 11.81, 12.0], ["Ir", 6.4, 2.6, 11.12], ["Ir", 7.14, 11.86, 5.04], ["Ir", 2.47, 11.3, 0.08], ["Ir", 10.46, 9.51, 7.04], ["Ir", 3.18, 11.4, 10.18], ["Ir", 0.83, 8.9, 9.14], ["Ir", 0.89, 2.75, 8.7], ["Ir", 4.57, 5.57, 10.74], ["Ir", 2.94, 1.42, 10.86], ["Ir", 2.5, 5.49, 12.53], ["Ir", 5.74, 10.38, 9.79], ["Ir", 5.93, 11.16, 2.65], ["Ir", 0.11, 5.9, 9.45], ["Ir", 1.12, 3.79, 1.37], ["Ir", 2.51, 2.88, 6.23], ["Ir", 4.05, 9.93, 3.94], ["Ir", 3.62, 7.29, 4.5], ["Ir", 3.74, 4.0, 2.0], ["Ir", 7.78, 0.45, 8.43], ["Ir", 2.49, 9.05, 11.33], ["Ir", 10.37, 0.92, 9.26], ["Ir", 2.08, 7.77, 7.21], ["Ir", 12.55, 10.16, 0.46], ["Ir", 4.52, 12.37, 4.94], ["Ir", 6.94, 6.11, 9.51], ["Ir", 0.95, 9.53, 2.96], ["Ir", 6.17, 4.09, 1.25], ["Ir", 11.56, 11.33, 10.15], ["Ir", 2.29, 4.25, 10.27], ["Ir", 4.49, 11.42, 7.61], ["Ir", 8.24, 7.75, 11.95], ["Ir", 10.8, 8.9, 9.51], ["Ir", 3.63, 2.08, 3.84], ["Ir", 9.96, 7.62, 2.74], ["Ir", 7.15, 6.42, 1.23], ["Ir", 4.48, 3.23, 9.4], ["Ir", 5.68, 1.94, 7.53], ["Ir", 6.49, 9.39, 4.91], ["Ir", 8.01, 8.79, 9.5], ["Ir", 5.11, 3.52, 5.52], ["Ir", 1.16, 12.13, 3.45], ["Ir", 12.02, 10.23, 4.96], ["Ir", 0.06, 7.84, 11.39], ["Ir", 8.03, 3.67, 9.21], ["Ir", 6.82, 9.91, 12.16], ["Ir", 4.08, 3.38, 12.05], ["Ir", 7.01, 10.61, 7.49], ["Ir", 3.19, 8.46, 2.04], ["Ir", 6.2, 1.59, 3.76], ["Ir", 1.96, 9.89, 5.46], ["Ir", 5.89, 8.13, 8.23], ["Ir", 5.74, 8.3, 2.6], ["Ir", 10.15, 7.46, 5.37], ["Ir", 5.49, 5.57, 3.52], ["Ir", 2.2, 6.06, 2.51], ["Ir", 7.59, 11.91, 10.78], ["Ir", 4.61, 5.77, 8.17], ["Ir", 0.19, 7.55, 1.36], ["Ir", 10.41, 6.78, 10.88], ["Ir", 7.5, 2.53, 5.72], ["Ir", 5.18, 0.53, 9.76], ["Ir", 9.51, 10.27, 11.51], ["Ir", 8.68, 9.67, 1.33], ["Ir", 2.55, 6.84, 9.67], ["Ir", 10.62, 8.33, 0.28], ["Ir", 4.53, 6.39, 1.26]]}, "notes_on_the_results": {"doubts": ["Up to 16 of a cell's light atoms ended within 1.6 Å of another, and so are bonded to each other.", "Over a quarter of a cell's N has paired, some as closely as in N₂, so it is partly a metal with trapped molecules.", "Its elements have begun to part, on the scale of the whole cell, so the value may depend on the cell's size.", "A relaxation stopped early, with forces of up to 0.94 eV/Å and pressures of up to 0.3 GPa."]}, "run_times": ["melting and quenching, on the learned potential PET-MAD-XS, 3 runs (140 atoms): 1,351 to 2,129 s each on 4 vCPUs (AMD EPYC).", "relaxations with the learned potential PET-MAD, and not DFT, 3 runs (140 atoms): 38 to 87 s each on 4 vCPUs (AMD EPYC).", "PBEsol relaxation, in VASP, 12 runs (140 atoms): 2,286 to 4,497 s each on 32 vCPUs (AMD EPYC, Intel Xeon).", "r²SCAN single point with optical matrix elements, in VASP, 3 runs (140 atoms): 1,396 to 2,644 s each on 32 vCPUs (AMD EPYC).", "PBEsol single point with optical matrix elements, in VASP, 3 runs (140 atoms): 1,241 to 1,948 s each on 32 vCPUs (AMD EPYC, Intel Xeon).", "LDA single point with optical matrix elements, in VASP, 3 runs (140 atoms): 1,006 to 2,021 s each on 32 vCPUs (AMD EPYC, Intel Xeon)."]}